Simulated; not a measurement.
{"formula": "Ca2La3Sb3O14", "space_group": "R-3m", "property": "electronic permittivity and Born charges", "method": {"name": "HSE06 perturbation theory, with the ions held, on the structure from r²SCAN", "program": "dft", "known_error": "In our tests of HSE06 on 19 crystals without moments, the electronic permittivity was typically 2% from the measured one, and at worst 35% too low."}, "notes": ["The indices and the reflectance, at normal incidence, hold well below the gap and above the vibrations, and the polarisability is by Clausius and Mossotti's relation. A single permittivity is a mean over directions, and the single index and the reflectance follow from the mean electronic permittivity. The principal indices are listed lowest first, and the birefringence is their spread.", "Tensors have x along a and y in the plane of a and b, and a Born tensor is that of the atom at its site's listed position, with a row for each direction of the field. An element's sites are numbered in the structure's order.", "The structure's stability wasn't tested in HSE06.", "The values leave out spin–orbit coupling.", "The remaining notes are on the crystal's structure and ground state.", "The gap in r²SCAN is typically 20 to 30% too narrow, by our tests."], "structure": {"cell": {"a": 7.602, "c": 18.312}, "sites": [["Ca", "3a", 0, 0, 0], ["Ca", "3b", 0, 0, 0.5], ["La", "9d", 0.5, 0, 0.5], ["Sb", "9e", 0.5, 0, 0], ["O", "6c", 0, 0, 0.1214], ["O", "18h", 0.1328, 0.8672, 0.6814], ["O", "18h", 0.1532, 0.8468, 0.4393]], "relaxed_in": "r²SCAN", "starting_structure": "a guess, made by putting other elements into another crystal's structure, and relaxing or resizing it with learned potentials"}, "values": {"electronic_permittivity": 3.74, "refractive_index": 1.93, "principal_refractive_indices": [1.918, 1.943, 1.943], "birefringence": 0.025, "reflectance_below_the_gap": 0.101, "electronic_polarisability_Å3_per_formula_unit": 34.8, "electronic_permittivity_tensor": [[3.78, 0, 0], [0, 3.78, 0], [0, 0, 3.68]], "born_charges_e": [{"site": "Ca1", "mean": 2.5, "tensor": [[2.39, 0, 0], [0, 2.39, 0], [0, 0, 2.72]]}, {"site": "Ca2", "mean": 2.49, "tensor": [[2.56, 0, 0], [0, 2.56, 0], [0, 0, 2.34]]}, {"site": "La", "mean": 4.07, "tensor": [[3.64, 0, 0], [0, 4.74, 0.07], [0, 0.42, 3.82]]}, {"site": "Sb", "mean": 4.92, "tensor": [[4.97, 0, 0], [0, 5.24, 0.81], [0, 0.23, 4.56]]}, {"site": "O1", "mean": -2.66, "tensor": [[-2.89, 0, 0], [0, -2.89, 0], [0, 0, -2.19]]}, {"site": "O2", "mean": -2.21, "tensor": [[-2.07, -0.68, -0.09], [-0.68, -2.85, 0.05], [-0.12, 0.07, -1.72]]}, {"site": "O3", "mean": -2.23, "tensor": [[-2.02, -0.06, -0.1], [-0.06, -2.08, 0.06], [-0.12, 0.07, -2.59]]}]}, "ground_state": {"method": "r²SCAN", "program": "dft", "energy_above_hull_meV_per_atom": 0, "magnetic_order": "none"}, "run_times": {"this_property": ["HSE06 single point (22 atoms, 2×2×2 k-mesh): 13 s on 16 vCPUs (AMD EPYC).", "HSE06 DFPT permittivity and Born charges with their ground state (22 atoms, 2×2×2 k-mesh, further k-points of its own for the field's response): 74 s on 16 vCPUs (AMD EPYC).", "Together these used 23 vCPU-minutes."]}}